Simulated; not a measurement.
{"formula": "RbCuPuTeSe2", "space_group": "P2_1/m", "property": "Bader charges", "method": {"name": "r²SCAN+rVV10, with Bader's analysis of the density", "program": "our DFT code", "known_error": "In our tests on over 100 crystals, our DFT code's and VASP's mean charges of an element differed by 0.01 e in the median, and by about 0.3 e at most, in perchlorates, where our DFT code's match a calculation with all the electrons."}, "notes": ["A Bader charge is not an oxidation state: in a salt it's usually smaller, and in an alloy it also counts how the atoms share the space.", "Our own script averages the atoms' charges, and gives any maximum of the density on a bond between two like atoms of a non-metal or metalloid to those atoms.", "Electrons between the atoms, as in an electride, count as an atom's unless the density has a maximum there.", "The values leave out spin–orbit coupling.", "The remaining notes are on the crystal's structure and ground state.", "A partly filled 5f shell has several states in r²SCAN, and a calculation can end in one that is up to 0.1 eV per atom above the lowest, with another gap and another ranking of the magnetic orders. In our tests, r²SCAN's volumes for metals with moments on plutonium ran from 6% too small to 10% too large.", "The ground state's moments on plutonium are the spins alone, without the orbital moments that spin–orbit coupling brings. The real moments on plutonium, and their order, may be quite different, and in many such metals they vanish.", "DFT can miss strong correlation in the 5f bands of plutonium, so the real states at the Fermi level may be quite different.", "r²SCAN+rVV10 can give a metal moments that are too large, or that the real one lacks, and can choose the wrong order."], "caution": "The crystal's structure or ground state is in some doubt; see the notes after the results.", "values": {"mean_charges_e": {"Rb": 0.8, "Cu": 0.25, "Pu": 1.75, "Te": -0.63, "Se": -1.09}, "mean_basin_volumes_Å3": {"Rb": 28.1, "Cu": 15.0, "Pu": 20.4, "Te": 41.8, "Se": 36.1}}, "structure": {"cell": {"a": 9.218, "b": 4.149, "c": 10.032, "beta": 109.2}, "sites": [["Rb", "2e", 0.1963, 0.25, 0.219], ["Cu", "2e", 0.0773, 0.25, 0.5852], ["Pu", "2e", 0.6741, 0.25, 0.1532], ["Te", "2e", 0.7788, 0.25, 0.4742], ["Se", "2e", 0.1175, 0.25, 0.8443], ["Se", "2e", 0.5423, 0.25, 0.8516]], "relaxed_in": "r²SCAN+rVV10", "starting_structure": "a calculated one from the Open Quantum Materials Database"}, "ground_state": {"method": "r²SCAN+rVV10", "program": "our DFT code", "energy_above_hull_meV_per_atom": 9, "magnetic_order": "ferromagnetic", "kind_of_order_is_decided_in_this_method": false}, "notes_on_the_results": {"notes": ["The remaining notes are on the crystal's structure and ground state.", "The magnetic order is undecided, since an order that lay near or below parallel spins in rougher runs has no final run on this structure.", "A distortion to a lower symmetry strains the crystal by up to 0.8% and shifts atoms by up to 0.03 Å, which is averaged out in the structure that is given."]}, "run_times": {"this_property": ["Our DFT code, r²SCAN+rVV10 single point with Bader charges (48 atoms, 96 k-points, spin-polarised): 51 min on 32 vCPUs (Intel Xeon)."]}}